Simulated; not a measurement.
{"formula": "Pd12Ag5Au", "space_group": "C2/m", "property": "plasma frequency and Fermi velocity", "method": {"name": "r²SCAN", "program": "The DFT code and BoltzTraP2 26.3.1", "known_error": "In our tests on 28 metals, its plasma frequencies missed the measured ones by 13% in the median and were mostly too high, most of all in the magnets Fe and FeSn, at 1.7 and 2.6 times the measured."}, "notes": ["The sums over the Fermi surface are at 300 K, without spin–orbit coupling. The plasma frequency is Drude's, unscreened. All electrons are taken to have one mean free path λ, which isn't calculated. Correlations that make electrons heavier are left out."], "caution": "Some of these results are doubtful; see the notes after them.", "structure": {"cell": {"a": 14.477, "b": 8.399, "c": 4.892, "beta": 108.53}, "sites": [["Pd", "4g", 0, 0.3322, 0], ["Pd", "4h", 0, 0.1676, 0.5], ["Pd", "8j", 0.1667, 0.1672, 0.3328], ["Pd", "8j", 0.167, 0.3321, 0.833], ["Ag", "2a", 0, 0, 0], ["Ag", "4i", 0.1665, 0, 0.8329], ["Ag", "4i", 0.3327, 0, 0.6671], ["Au", "2d", 0, 0.5, 0.5]], "relaxed_in": "r²SCAN", "starting_structure": "a calculated one from the Alexandria database"}, "values": {"plasma_frequency_eV": 4.95, "rms_fermi_velocity_1e5_m_per_s": 4.08, "resistivity_times_mean_free_path_1e-16_ohm_m2": 10.3, "lowest_plasma_frequency_eV": 4.56, "highest_plasma_frequency_eV": 5.34, "resistivity_times_mean_free_path_along_best_axis_1e-16_ohm_m2": 8.23, "resistivity_times_mean_free_path_along_worst_axis_1e-16_ohm_m2": 12.6}, "ground_state": {"method": "r²SCAN", "program": "dft", "energy_above_hull_meV_per_atom": 19, "magnetic_order": "none"}, "notes_on_the_results": {"notes": ["The plasma frequency is 5.34 eV at 8° from a, 4.92 at 8° from the normal to the ab plane and 4.56 along b, with a root mean square of 4.95. On their own k-mesh, these sums have 0.88 states per eV and atom at the Fermi level.", "The resistivity times λ is 8.23 × 10⁻¹⁶ Ω m² at 13° from a, 11.1 at 13° from the normal to the ab plane and 12.6 along b, with a harmonic mean of 10.3.", "These figures aren't quite converged: between the two densest k-meshes that were used, the lowest, the middle and the highest plasma frequency differ by 0.13, 0.14 and 0.27 eV, and their root mean square by 4%.", "A check of the slopes at some points suggests that the interpolation makes the plasma frequency about 5% too low."]}, "run_times": {"this_property": ["r²SCAN single point with band energies, 48 runs (18 atoms, 168 k-points): from 42 s (bands at 88 k-points) to 3.5 min (bands at 482 k-points) on 16 vCPUs, summing to 88 min.", "BoltzTraP2, band interpolation and Boltzmann transport, 4 runs (18 atoms, 18 bands): from 13 s (88 irreducible k-points) to 28 s (1,586 irreducible k-points) on 4 vCPUs (AMD EPYC), summing to 85 s.", "BoltzTraP2, band interpolation and Boltzmann transport, 2 runs (18 atoms, 18 bands): 72 s (4,820 irreducible k-points) and 7.9 min (12,322 irreducible k-points) on 32 vCPUs (Intel Xeon).", "Together these used 28 vCPU-hours."]}}